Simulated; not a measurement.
{"reaction": "Ti(NMe2)4(CO) → Ti(NMe2)4 + CO", "what": "Loss of CO from carbonyltetrakis(dimethylamido)titanium as a neutral molecule, in the gas", "ligands": {"NMe2": "dimethylamido", "CO": "carbonyl"}, "about": "Each species is calculated as one uncharged molecule in vacuum, in its lowest form found, whatever its form in a real solid, liquid or vapour. Molecules are chosen to fill series, and some have never been made.", "series": ["Loss of CO from M(NMe2)4(CO) as a neutral molecule, in the gas", "Loss of L from Ti(NMe2)4L as a neutral molecule, in the gas", "Loss of CO from Ti(CO)Z4 as a neutral molecule, in the gas"], "method": {"program": "The DFT code, in Gaussian basis sets, with all electrons and scalar relativity (X2C).", "structures": "Shapes, conformers and spins were searched with the learned potential OrbMol-v2. The lowest few of each spin were then relaxed in PBE0-D3(BJ), which also gave the harmonic vibrations. That used x2c-TZVPPall on C and H, and the energies' basis on other atoms.", "energies": "Single points on those structures, each with a search for lower electronic states, in x2c-TZVPPall (quadruple zeta from K on) with added diffuse functions, and with no counterpoise correction. Open shells are unrestricted, and so is a singlet where that lowers it. Each species has the spin that is lowest in ωB97M-V, which is the main method. ωB97M(2) is a double hybrid.", "CCSD(T)": "On restricted Hartree–Fock orbitals, in x2c-TZVPPall, plus MP2's change on going to x2c-QZVPPall with added diffuse functions. Hf to Hg instead have cc-pwCVTZ-PP and cc-pwCVQZ-PP, with core potentials. The valence is correlated, with any shells just under it, and the rest is frozen. It isn't extrapolated to a complete basis.", "thermal_terms": "An ideal gas at 1 bar, of rigid rotors with PBE0-D3(BJ)'s unscaled harmonic vibrations. The entropy of modes under about 100 cm⁻¹ is damped by Grimme's formula. Only one conformer counts, so entropies and free energies of floppy molecules are rough. All the methods share these terms, and the spin–orbit shift.", "charges_and_bond_orders": "Intrinsic charges and spin populations come from the DFT code's own form of intrinsic atomic orbitals, and bond orders are Wiberg–Mayer indices in similar orbitals.", "spin_orbit_coupling": "Only degenerate radicals' first-order lowering is counted, from their PBE0 orbitals, or for a free atom from the DFT code's built-in PBE atom."}, "check_against_measurements": "This reaction counts as unchecked, as the check had too few cases like it. On 25 measured binding enthalpies of neutral ligands (mostly CO on transition metals, and amines and ethers on group 13), ωB97M-V is off by a mean of 13 kJ/mol (12%), and misses the marks that were set beforehand.", "check_of_the_search": "Of 139 random reactions that were searched again, with 2.5 times the effort and other random starts, 0 of 263 species and 2 of 32 saddles came out over 4 kJ/mol lower. The largest fall in a barrier was 41 kJ/mol (13%). The reaction enthalpies moved by a mean of 0.1 kJ/mol (0.04%). That leaves out 1 whose repeat hadn't ended.", "products_less_reactants": {"enthalpy_at_298_K_kJ_per_mol": {"ωB97M-V": 9.0, "PBE0-D3(BJ)": 10.8, "r²SCAN-D4": 10.5, "ωB97M(2)": 8.0, "CCSD(T)": 8.3}, "agreement": "The 5 values agree on its sign. They span 3 kJ/mol, or 31% of ωB97M-V's.", "its_parts_kJ_per_mol": {"ωB97M-V electronic energy": 13.6, "spin–orbit shift": 0.0, "PBE0-D3(BJ) zero-point energy": -4.3, "heating to 298 K": -0.3}, "PBE0-D3(BJ)_entropy_at_298_K_J_per_mol_K": 127, "ωB97M-V_Gibbs_energy_at_1_bar_kJ_per_mol": {"298 K": -29, "500 K": -56, "700 K": -83}, "D3(BJ)_dispersion's_part_of_PBE0's_value_kJ_per_mol": 14.4}, "the_broken_bond_in_PBE0-D3(BJ)": {"ligand": "CO", "binds": "not bonded to the centre", "distances_Å": {"Ti–C": 3.462}, "bond_order": 0.03, "ligand's_intrinsic_charge_e": -0.02, "ligand's_Bader_charge_e": -0.03, "electronic_energy_to_part_the_unrelaxed_fragments_kJ_per_mol": 19, "their_relaxation_afterwards_kJ_per_mol": {"the rest": -4, "the ligand": 0}}, "ceilings_on_the_rate": {"method": "A rough ceiling, as no path was searched: the equilibrium constant, times the rate at which the two products would rejoin if every collision of hard spheres 5 Å across did so, and at most kT/h. A barrier to rejoining, a change of spin or the need to line up makes the real rate lower, perhaps by powers of ten. It's the forward rate alone, in the high-pressure limit, so a small molecule at a reactor's pressure can be far slower, and a surface far faster. The rates aren't checked against measurements, and an error of 10 kJ/mol changes one 8-fold at 300 °C. The methods share their entropies, whose error can be tenfold too, and isn't in the spread.", "200 °C": "In every method it's at the cap that kT/h sets, 10^13.0 per s, so the energies don't limit it.", "300 °C": "In every method it's at the cap that kT/h sets, 10^13.1 per s, so the energies don't limit it.", "400 °C": "In every method it's at the cap that kT/h sets, 10^13.1 per s, so the energies don't limit it."}, "species": [{"species": "Ti(NMe2)4(CO)", "name": "carbonyltetrakis(dimethylamido)titanium", "formula": "C9H24N4OTi", "spin": "singlet", "starts_relaxed": {"by the learned potential": 48, "by DFT, until clearly higher": 3}, "in_PBE0-D3(BJ)": {"bonds_to_the_centre": [{"ligand": "NMe2", "count": 1, "distances_Å": {"Ti–N": 1.9}, "bond_order": 0.98, "relaxed_force_constant_N_per_m": 313, "ligand's_intrinsic_charge_e": -0.32}, {"ligand": "NMe2", "count": 1, "distances_Å": {"Ti–N": 1.886}, "bond_order": 1.01, "relaxed_force_constant_N_per_m": 315, "ligand's_intrinsic_charge_e": -0.29}, {"ligand": "NMe2", "count": 2, "distances_Å": {"Ti–N": 1.918}, "bond_order": 0.9, "relaxed_force_constant_N_per_m": 277, "ligand's_intrinsic_charge_e": -0.35}, {"ligand": "CO", "count": 1, "binds": "not bonded to the centre", "distances_Å": {"Ti–C": 3.462}, "bond_order": 0.03, "ligand's_intrinsic_charge_e": -0.02}], "angles_degrees": {"N–Ti–N": [106, 108, 110, 115]}, "centre's_charge_e": {"intrinsic": 1.32, "Bader": 2.12}, "dipole_moment_D": 0.46, "highest_filled_level_eV": -5.82, "orbital_gap_eV": 5.33, "zero_point_energy_kJ_per_mol": 873.1, "entropy_at_298_K_J_per_mol_K": 677, "strongest_harmonic_infrared_bands_[cm⁻¹,km/mol]": [[594, 185], [992, 576], [2965, 673], [2971, 292], [2997, 270]], "atoms_Å": "Ti 0.000 0.000 0.000; C 1.855 -2.084 -0.999; N 0.495 -1.662 -0.777; C -0.457 -2.654 -1.207; H 2.554 -1.309 -0.685; H 2.040 -2.303 -2.061; H 2.089 -3.000 -0.437; H -0.337 -3.596 -0.653; H -1.477 -2.301 -1.053; H -0.337 -2.892 -2.275; C 0.015 -1.437 2.667; N -0.161 -0.261 1.861; C -0.527 0.904 2.627; H 0.290 -2.285 2.041; H 0.806 -1.295 3.418; H -0.905 -1.694 3.211; H -0.652 1.778 1.980; H 0.240 1.156 3.374; H -1.474 0.756 3.166; C -1.851 0.622 -2.179; N -1.700 0.463 -0.757; C -2.936 0.684 -0.056; H -0.923 0.381 -2.703; H -2.133 1.648 -2.458; H -2.628 -0.048 -2.575; H -3.326 1.701 -0.219; H -2.805 0.545 1.018; H -3.717 -0.014 -0.391; C 2.267 1.898 0.572; N 1.432 1.217 -0.381; C 1.787 1.539 -1.737; H 1.995 1.625 1.592; H 2.184 2.992 0.481; H 3.327 1.644 0.428; H 2.838 1.290 -1.944; H 1.656 2.609 -1.960; H 1.177 0.978 -2.449; C -0.797 3.363 -0.194; O -0.779 3.780 -1.240"}}, {"species": "Ti(NMe2)4", "name": "tetrakis(dimethylamido)titanium (TDMAT)", "formula": "C8H24N4Ti", "spin": "singlet", "starts_relaxed": {"by the learned potential": 32, "by DFT, until clearly higher": 1}, "in_PBE0-D3(BJ)": {"bonds_to_the_centre": [{"ligand": "NMe2", "count": 4, "distances_Å": {"Ti–N": 1.903}, "bond_order": 0.95, "relaxed_force_constant_N_per_m": 297, "ligand's_intrinsic_charge_e": -0.33}], "angles_degrees": {"N–Ti–N": [109, 110]}, "centre's_charge_e": {"intrinsic": 1.33, "Bader": 2.12}, "dipole_moment_D": 0.01, "highest_filled_level_eV": -5.78, "orbital_gap_eV": 5.34, "zero_point_energy_kJ_per_mol": 855.4, "entropy_at_298_K_J_per_mol_K": 607, "strongest_harmonic_infrared_bands_[cm⁻¹,km/mol]": [[601, 274], [993, 619], [1292, 217], [2964, 1028], [2997, 401]], "atoms_Å": "Ti 0.000 0.000 0.000; C -1.361 -0.550 -2.479; N -1.520 -0.034 -1.143; C -2.874 0.354 -0.856; H -2.006 -1.423 -2.659; H -1.615 0.203 -3.240; H -0.328 -0.861 -2.655; H -3.223 1.143 -1.538; H -2.958 0.728 0.165; H -3.569 -0.493 -0.962; C 0.162 -2.879 -0.083; N 0.926 -1.658 -0.118; C 2.335 -1.890 -0.283; H 0.453 -3.517 0.764; H -0.906 -2.666 0.014; H 0.300 -3.472 -0.999; H 2.879 -0.946 -0.318; H 2.549 -2.435 -1.215; H 2.746 -2.490 0.542; C 1.137 2.187 -1.745; N 1.159 1.412 -0.535; C 2.191 1.835 0.377; H 0.338 1.847 -2.404; H 2.087 2.108 -2.294; H 0.972 3.255 -1.540; H 2.161 1.245 1.298; H 3.194 1.717 -0.060; H 2.080 2.893 0.657; C -0.596 -0.659 2.886; N -0.565 0.277 1.796; C -0.994 1.596 2.184; H -0.255 -1.642 2.559; H 0.053 -0.338 3.715; H -1.610 -0.770 3.296; H -0.932 2.290 1.341; H -2.036 1.597 2.539; H -0.374 2.004 2.996"}}, {"species": "CO", "name": "carbon monoxide", "formula": "CO", "smiles": "[C-]#[O+]", "spin": "singlet"}], "notes_on_the_results": {"remarks": ["In the lowest form found, CO is only loosely held, over 1.3 times the sum of the covalent radii from the centre."]}, "run_times": ["search over shapes, conformers and spins, with the learned potential OrbMol-v2, 3 runs (2 to 39 atoms): 11 to 766 s each on 4 vCPUs (AMD EPYC, Intel Xeon).", "PBE0-D3(BJ) relaxations and vibrations, in the DFT code, 2 runs (37 to 39 atoms): 271 to 1,303 s each on 16 vCPUs (AMD EPYC).", "single points in four functionals, with PBE0's charges and bond orders, in the DFT code, 2 runs (37 to 39 atoms): 185 to 327 s each on 16 vCPUs (AMD EPYC).", "PBE0-D3(BJ) relaxations and vibrations, in the DFT code (2 atoms): 6 s on 4 vCPUs (AMD EPYC).", "single points in four functionals, with PBE0's charges and bond orders, in the DFT code (2 atoms): 9 s on 4 vCPUs (AMD EPYC).", "CCSD(T) in a triple-zeta basis, and MP2 in a quadruple-zeta one, in the DFT code (39 atoms): 117 s on one H200.", "CCSD(T) in a triple-zeta basis, and MP2 in a quadruple-zeta one, in the DFT code (37 atoms): 105 s on one H100.", "CCSD(T) in a triple-zeta basis, and MP2 in a quadruple-zeta one, in the DFT code (2 atoms): 3 s on 4 vCPUs (AMD EPYC).", "PBE0-D3(BJ) single points of the two unrelaxed fragments, in the DFT code (37 atoms): 40 s on 16 vCPUs (AMD EPYC)."]}